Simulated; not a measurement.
{"formula": "Sr3Zn2Ga3", "space_group": "Cmcm", "property": "relaxed structure and formation energy", "method": {"name": "r²SCAN", "program": "dft", "known_error": "On alloys and other crystals with few anions or none in our tests, it missed measured formation enthalpies by 0.05 eV per atom and volumes by 1.5% on average. Its competing phases and elements may have used any of our builds. Put on one zero, their energies agreed within 0.13 meV per atom in nine of ten, but about one magnetic run in fifty ended in another state."}, "notes": ["The hull is built from a list of measured and predicted phases of these elements, in the same method. Most of those were relaxed by a learned potential and then loosely by DFT, which in a few left the potential's cell as it was.", "The states at the Fermi level are averaged over about 0.1 eV.", "A label such as Sr1 counts that element's sites, in the structure's order.", "The formation energy is relative to fcc Sr (ferromagnetic in r²SCAN, unlike the real metal; the moments lower that metal by about 8 meV per Sr atom), hcp Zn and α-Ga.", "Our list of phases has no other structure of this formula, so none was compared."], "values": {"formation_energy_eV_per_atom": -0.417, "energy_above_hull_meV_per_atom": 28, "cohesive_energy_eV_per_atom": 2.52, "band_gap_eV": 0.0, "states_at_fermi_level_per_eV_per_atom": 0.6, "unenhanced_sommerfeld_coefficient_mJ_per_K2_per_mol_of_atoms": 1.41, "density_g_per_cm3": 4.93, "volume_Å3_per_atom": 25.37, "magnetic_order": "none", "dimensions_of_bonding": 3, "is_polar": false, "nearest_neighbours_Å": {"Ga–Ga": 2.63, "Zn–Ga": 2.65, "Sr–Zn": 3.22, "Sr–Ga": 3.23}, "neighbours": {"Sr1": "5 Ga (2 at 3.23 and 3 at 3.31 Å), 4 Zn at 3.46 Å and 6 Sr (2 at 3.96 and 4 at 4.00 Å)", "Sr2": "4 Zn (2 at 3.22 and 2 at 3.32 Å), 7 Ga at 3.24 to 3.51 Å and 4 Sr (1 at 3.96, 2 at 4.00 and 1 at 4.12 Å)", "Zn": "4 Ga (1 at 2.65, 2 at 2.68 and 1 at 3.19 Å) and 6 Sr (2 at 3.22, 2 at 3.32 and 2 at 3.46 Å)", "Ga1": "2 Zn at 2.65 Å (125° apart) and 7 Sr (2 at 3.23, 1 at 3.31 and 4 at 3.42 Å)", "Ga2": "1 Ga at 2.63 Å, 3 Zn (2 at 2.68 and 1 at 3.19 Å) and 6 Sr at 3.24 to 3.51 Å"}, "lowest_mixture_of_other_formulas": [{"formula": "SrZnGa", "space_group": "Imm2", "share_of_atoms": 0.75, "formation_energy_eV_per_atom": -0.426, "structure_is_from": "OQMD"}, {"formula": "Sr8Ga7", "space_group": "P2_13", "share_of_atoms": 0.208, "formation_energy_eV_per_atom": -0.481, "structure_is_from": "the Materials Project"}, {"formula": "SrGa2", "space_group": "P6/mmm", "share_of_atoms": 0.042, "formation_energy_eV_per_atom": -0.602, "structure_is_from": "the Materials Project"}], "energy_above_that_mixture_meV_per_atom": 28}, "structure": {"cell": {"a": 4.661, "b": 11.089, "c": 15.707}, "sites": [["Sr", "4c", 0, 0.0956, 0.25], ["Sr", "8f", 0, 0.3873, 0.1043], ["Zn", "8f", 0, 0.3136, 0.6005], ["Ga", "4c", 0, 0.7967, 0.25], ["Ga", "8f", 0, 0.1049, 0.0391]], "relaxed_in": "r²SCAN", "before_relaxation": {"source": "a calculated one from the Alexandria database", "space_group": "Cmcm", "cell": {"a": 4.683, "b": 11.23, "c": 15.789}, "sites": [["Sr", "4c", 0, 0.1041, 0.25], ["Sr", "8f", 0, 0.3925, 0.1053], ["Zn", "8f", 0, 0.3092, 0.599], ["Ga", "4c", 0, 0.8077, 0.25], ["Ga", "8f", 0, 0.107, 0.0389]]}}, "notes_on_the_results": {"notes": ["DFT reaches this structure both by itself and after a learned potential has taken the relaxation's first steps. No distortion of lower symmetry was looked for, except any that an order of spins or orbitals brings, so the crystal may be unstable against one.", "No moments survive from a start with parallel spins."]}, "run_times": {"relaxation_and_ground_state": ["The learned potential PET-MAD, first guess at the structure, which DFT may not use (16 atoms): 14 s on 4 vCPUs (AMD EPYC).", "r²SCAN single point, 3 runs (16 atoms): from 20 s (96 k-points, light settings) to 68 s (24 k-points, spin-polarised) on 4 vCPUs (AMD EPYC), summing to 2.2 min.", "r²SCAN single point, 2 runs (16 atoms): 14 s (96 k-points, spin-polarised, light settings) and 16 s (288 k-points) on 16 vCPUs (AMD EPYC).", "r²SCAN relaxation, 2 runs (16 atoms): 12 s (40 k-points, 5 steps) and 20 s (96 k-points, 6 steps) on 16 vCPUs (AMD EPYC).", "r²SCAN single point with band energies (16 atoms, 120 k-points, bands at 112 k-points): 23 s on 16 vCPUs (AMD EPYC).", "Together these used 32 vCPU-minutes."]}}